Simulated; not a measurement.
{"formula": "ZrMn4P2", "space_group": "P4_2/mnm", "property": "altermagnetism and spin splitting", "method": {"name": "r²SCAN", "program": "The DFT code and BoltzTraP2 26.3.1", "known_error": "Its classing of a given order agreed with a second analysis for all 137 antiferromagnets in our tests, and r²SCAN overstated the largest splitting by 40% in the one metal that we set against photoemission (Yang et al., arXiv:2405.12575)."}, "notes": ["The remaining notes are on the crystal's structure and ground state.", "r²SCAN can give a metal moments that are too large, or that the real one lacks, and can choose the wrong order."], "values": {"is_altermagnet": true, "largest_spin_moment_within_a_sphere_μB": 2.45, "wave_type": "d", "mean_splitting_in_the_top_1_eV_of_filled_states_eV": 0.077, "mean_splitting_in_the_bottom_1_eV_of_empty_states_eV": 0.065, "largest_splitting_in_those_filled_states_eV": 0.613, "largest_spin_polarisation_of_a_current_percent": 11, "is_clearly_below_other_sorts_of_order": null, "best_other_order_less_best_altermagnet_meV_per_magnetic_atom": 9.0}, "structure": {"cell": {"a": 7.019, "c": 3.748}, "sites": [["Zr", "2a", 0, 0, 0], ["Mn", "8i", 0.1564, 0.5899, 0], ["P", "4f", 0.2898, 0.2898, 0]], "relaxed_in": "r²SCAN", "starting_structure": "a calculated one, made by putting other elements into a structure from the Materials Project or the Crystallography Open Database and relaxing it with the learned potential PET-OMat"}, "ground_state": {"method": "r²SCAN", "program": "dft", "energy_above_hull_meV_per_atom": 39, "magnetic_order": "antiferromagnetic"}, "notes_on_the_results": {"notes": ["In the calculated order, spins are parallel out to 2.53 Å, and opposed in all of the Mn–Mn pairs at 2.59 Å and in none at 3.75 Å. The real crystal's pattern can be another.", "It is an altermagnet, of d-wave type. No translation or inversion takes one spin's atoms to the other's, but a fourfold screw rotation does. So the two spins' bands are split, with a sign that changes across two surfaces through Γ. Of the orders that were searched, the best that isn't an altermagnet lies 9 meV per Mn higher. An order that alternates from cell to cell is no altermagnet. For each of the 5 distinct ways to double the cell, the one that is most like this order was also run, with no atom moved from this order's own relaxed structure. The lowest of those, which alternates across the (100) planes, lies 46 meV per Mn higher. The energy that is given for the best other order counts the lowest of the doubled cells too.", "The splittings leave out spin–orbit coupling, and are between each band and the same band of the other spin at its k-point. A mean splitting is over a mesh of 1,009 k-points that is skewed to keep off the planes where symmetry allows no splitting. The largest splitting found in the top 1 eV of the filled states is 0.61 eV, between −1.16 and −0.54 eV from the Fermi level, at a point near k = (0.17, 0.14, 0.49). Bands are paired in order of energy, which understates a splitting where they cross. By BoltzTraP2, at 300 K and with one relaxation time for both spins, a current is polarised by up to 11%, one way along [1 1 0] and the other way along [1 −1 0]. Here k is in the reciprocal axes of the conventional cell."]}, "run_times": {"this_property": ["r²SCAN single point with band energies (14 atoms, 512 k-points, bands at 504 k-points, spin-polarised): 47 s on 16 vCPUs (AMD EPYC).", "BoltzTraP2, band interpolation and Boltzmann transport for one spin (14 atoms, 10 bands, 192 irreducible k-points): 3 s on 16 vCPUs (AMD EPYC).", "r²SCAN single point, 6 runs (spin-polarised): from 17 s (14 atoms, 320 k-points) to 62 s (28 atoms, 160 k-points) on 16 vCPUs (AMD EPYC), summing to 4.4 min.", "Together these used 84 vCPU-minutes."]}}